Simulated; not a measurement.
{"series": "Guests at the coincidence interface of Ir(111) with O-terminated α-quartz SiO2(0001)", "what_changes": "the guest", "about": "These values are gathered from the members' own records, and the series may have further members that aren't given here. A pair of members is compared in the methods that have both. The methods disagree on it if two put it in opposite orders, each by more than any stated margin, and it's otherwise too close to tell if one is within that margin. Signs are counted likewise. A percentage is null where the mean size is within the margin. Agreement between methods doesn't show that they're right.", "quantities": [{"quantity": "segregation energy, in eV: the guest's lowest form at the interface less its lowest in the bulk, so negative where it's bound", "methods_and_checks": [{"for": ["H", "B", "C", "N", "O", "F", "Mg", "Si", "P", "S", "Cl", "Ti", "Ni", "Cu", "Ge", "Zr", "Mo", "Ru", "Pd", "Ag", "Sn", "Ta", "W", "Th"], "about": "r²SCAN relaxations, from a learned potential's search, with the other methods as single points on those structures, scaled to their own lattices. They're at 0 K, with one guest in a small periodic cell. In our tests on 6 cases at interfaces, twice the area moved the lowest segregation energy by 0.04 eV on average (8% of the mean size, and at most 0.11 eV), and the change in the work of separation by 0.07 eV on average (8% of the mean size, and at most 0.18 eV). Harder searches on other potentials found a form over 0.05 eV lower, in the bulk or at the interface, in none of 20 random cases, and on the faces in 4 of 20. None of those tests had a compound wire or SiO2. Too few measurements could be compared to pass or fail our segregation energies at interfaces. Against the only one, a loosely measured enthalpy at Al's interface with Al₂O₃, r²SCAN bound the guest too weakly, by 57% of the measured size."}, {"for": ["Cr", "Mn", "Co"], "about": "r²SCAN relaxations, from a learned potential's search, with the other methods as single points on those structures, scaled to their own lattices. They're at 0 K, with one guest in a small periodic cell. In our tests on 6 cases at interfaces, twice the area moved the lowest segregation energy by 0.04 eV on average (8% of the mean size, and at most 0.11 eV), and the change in the work of separation by 0.07 eV on average (8% of the mean size, and at most 0.18 eV). Harder searches on other potentials found a form over 0.05 eV lower, in the bulk or at the interface, in none of 20 random cases, and on the faces in 4 of 20. None of those tests had a compound wire or SiO2. Too few measurements could be compared to pass or fail our segregation energies at interfaces. Against the only one, a loosely measured enthalpy at Al's interface with Al₂O₃, r²SCAN bound the guest too weakly, by 57% of the measured size."}], "members": [{"member": "H", "r²SCAN": -2.37, "PBEsol": -2.14, "RPBE": -2.08}, {"member": "B", "note": "A form at the interface that relaxed about 0.1 eV lower isn't counted, since in it the host slid or rebuilt. A form that counts at the interface moves three or more of the host's atoms by over 0.6 Å in this narrow cell, so its energy may depend on the coverage. ", "r²SCAN": -4.01, "PBEsol": -3.76, "RPBE": -3.59}, {"member": "C", "note": "A form that counts at the interface moves three or more of the host's atoms by over 0.6 Å in this narrow cell, so its energy may depend on the coverage. ", "r²SCAN": -2.87, "PBEsol": -2.46, "RPBE": -2.72}, {"member": "N", "r²SCAN": -2.13, "PBEsol": -2.13, "RPBE": -1.88}, {"member": "O", "note": "In RPBE, at the interface, there's no value. Another form or spin state lies over 0.05 eV below r²SCAN's lowest there, in that method.", "r²SCAN": -2.93, "PBEsol": -3.05}, {"member": "F", "note": "A form at the interface that relaxed about 0.1 eV lower isn't counted, since in it the host slid or rebuilt.", "r²SCAN": -3.94, "PBEsol": -4.1, "RPBE": -3.7}, {"member": "Mg", "note": "A form at the interface that relaxed about 0.3 eV lower isn't counted, since in it the host slid or rebuilt.", "r²SCAN": -3.03, "PBEsol": -2.68, "RPBE": -2.57}, {"member": "Si", "note": "A form that counts at the interface moves three or more of the host's atoms by over 0.6 Å in this narrow cell, so its energy may depend on the coverage. ", "r²SCAN": -4.09, "PBEsol": -3.52, "RPBE": -3.4}, {"member": "P", "note": "A form that counts at the interface moves three or more of the host's atoms by over 0.6 Å in this narrow cell, so its energy may depend on the coverage. ", "r²SCAN": -4.24, "PBEsol": -3.73, "RPBE": -3.72}, {"member": "S", "note": "A form that counts at the interface moves three or more of the host's atoms by over 0.6 Å in this narrow cell, so its energy may depend on the coverage. ", "r²SCAN": -3.03, "PBEsol": -2.86, "RPBE": -2.67}, {"member": "Cl", "r²SCAN": -4.38, "PBEsol": -4.0, "RPBE": -4.0}, {"member": "Ti", "note": "A form that counts at the interface moves three or more of the host's atoms by over 0.6 Å in this narrow cell, so its energy may depend on the coverage. ", "r²SCAN": -2.92, "PBEsol": -2.51, "RPBE": -2.36}, {"member": "Cr", "r²SCAN": -1.91}, {"member": "Mn", "r²SCAN": -1.82, "PBEsol": -1.2, "RPBE": -1.22}, {"member": "Co", "r²SCAN": -1.34}, {"member": "Ni", "note": "A form that counts at the interface moves three or more of the host's atoms by over 0.6 Å in this narrow cell, so its energy may depend on the coverage. ", "r²SCAN": -1.31, "PBEsol": -0.88, "RPBE": -0.78}, {"member": "Cu", "note": "A form that counts at the interface moves three or more of the host's atoms by over 0.6 Å in this narrow cell, so its energy may depend on the coverage. In PBEsol and RPBE, at the interface, there's no value. Another form or spin state lies over 0.05 eV below r²SCAN's lowest there, in those methods.", "r²SCAN": -1.0}, {"member": "Ge", "note": "A form at the interface that relaxed about 0.4 eV lower isn't counted, since in it the host slid or rebuilt. A form that counts at the interface moves three or more of the host's atoms by over 0.6 Å in this narrow cell, so its energy may depend on the coverage. ", "r²SCAN": -2.08, "PBEsol": -1.8, "RPBE": -1.68}, {"member": "Zr", "note": "A form that counts at the interface moves three or more of the host's atoms by over 0.6 Å in this narrow cell, so its energy may depend on the coverage. ", "r²SCAN": -4.18, "PBEsol": -3.73, "RPBE": -3.35}, {"member": "Mo", "r²SCAN": -1.23, "PBEsol": -1.2, "RPBE": -1.14}, {"member": "Ru", "r²SCAN": -0.39, "PBEsol": -0.36, "RPBE": -0.35}, {"member": "Pd", "r²SCAN": -0.92, "PBEsol": -0.88, "RPBE": -0.88}, {"member": "Ag", "r²SCAN": -1.73, "PBEsol": -1.63, "RPBE": -1.61}, {"member": "Sn", "r²SCAN": -2.14, "PBEsol": -1.99, "RPBE": -2.03}, {"member": "Ta", "note": "A form that counts at the interface moves three or more of the host's atoms by over 0.6 Å in this narrow cell, so its energy may depend on the coverage. In PBEsol and RPBE, at the interface, there's no value. Another form or spin state lies over 0.05 eV below r²SCAN's lowest there, in those methods.", "r²SCAN": -2.46}, {"member": "W", "r²SCAN": -1.37, "PBEsol": -1.26, "RPBE": -1.31}, {"member": "Th", "note": "A form that counts at the interface moves three or more of the host's atoms by over 0.6 Å in this narrow cell, so its energy may depend on the coverage. ", "r²SCAN": -8.01, "PBEsol": -7.49, "RPBE": -6.94}], "agreement": {"margin": 0.05, "PBEsol against r²SCAN": {"on_each_member's_sign": {"agree": 23, "disagree": 0}, "on_each_pair's_order": {"agree": 231, "disagree": 11, "too_close_to_tell": 11}, "mean_difference": 0.25, "mean_absolute_difference_as_percent_of_the_mean_size": 9.7, "mean_absolute_difference_in_changes_between_members_as_percent_of_their_mean_size": 15.0}, "RPBE against r²SCAN": {"on_each_member's_sign": {"agree": 22, "disagree": 0}, "on_each_pair's_order": {"agree": 213, "disagree": 10, "too_close_to_tell": 8}, "mean_difference": 0.373, "mean_absolute_difference_as_percent_of_the_mean_size": 13.2, "mean_absolute_difference_in_changes_between_members_as_percent_of_their_mean_size": 17.3}}}, {"quantity": "change in the ideal work of separation, in eV for each guest, when the interface is parted into two free faces, with the guest on the face of the wire", "methods_and_checks": [{"for": ["H", "B", "C", "N", "O", "F", "Mg", "Si", "P", "S", "Cl", "Ti", "Ni", "Cu", "Ge", "Zr", "Mo", "Ru", "Pd", "Ag", "Sn", "Ta", "W", "Th"], "about": "r²SCAN relaxations, from a learned potential's search, with the other methods as single points on those structures, scaled to their own lattices. They're at 0 K, with one guest in a small periodic cell. In our tests on 6 cases at interfaces, twice the area moved the lowest segregation energy by 0.04 eV on average (8% of the mean size, and at most 0.11 eV), and the change in the work of separation by 0.07 eV on average (8% of the mean size, and at most 0.18 eV). Harder searches on other potentials found a form over 0.05 eV lower, in the bulk or at the interface, in none of 20 random cases, and on the faces in 4 of 20. None of those tests had a compound wire or SiO2. This sort missed its lab check, of the sign of a guest's effect on adhesion. With the guest in the lowest form that counted on either face, r²SCAN (in some cases r²SCAN+rVV10) had the right sign in 12 of 13 cases where it lowers a measured adhesion, and in 6 of 11 where it raises one (3 of 11 before we found values on oxides' faces unsound, and stopped counting them). With the guest kept on the wire's face those were 9 of 13 and 9 of 11. Most of the measurements are loose, and a bare face can be far more reactive than a real one."}, {"for": ["Cr", "Mn", "Co"], "about": "r²SCAN relaxations, from a learned potential's search, with the other methods as single points on those structures, scaled to their own lattices. They're at 0 K, with one guest in a small periodic cell. In our tests on 6 cases at interfaces, twice the area moved the lowest segregation energy by 0.04 eV on average (8% of the mean size, and at most 0.11 eV), and the change in the work of separation by 0.07 eV on average (8% of the mean size, and at most 0.18 eV). Harder searches on other potentials found a form over 0.05 eV lower, in the bulk or at the interface, in none of 20 random cases, and on the faces in 4 of 20. None of those tests had a compound wire or SiO2. This sort missed its lab check, of the sign of a guest's effect on adhesion. With the guest in the lowest form that counted on either face, r²SCAN (in some cases r²SCAN+rVV10) had the right sign in 12 of 13 cases where it lowers a measured adhesion, and in 6 of 11 where it raises one (3 of 11 before we found values on oxides' faces unsound, and stopped counting them). With the guest kept on the wire's face those were 9 of 13 and 9 of 11. Most of the measurements are loose, and a bare face can be far more reactive than a real one."}], "members": [{"member": "H", "note": "So its faces are metastable, and the value of a guest that disturbs them is unsure by up to about 3.6 eV. The bare oxygen-rich face is far more reactive than a real one, and the lowest way of pairing its oxygens wasn't searched for.", "r²SCAN": 0.71, "PBEsol": 0.68, "RPBE": 0.57}, {"member": "B", "note": "A form at the interface that relaxed about 0.1 eV lower isn't counted, since in it the host slid or rebuilt. A form that counts at the interface moves three or more of the host's atoms by over 0.6 Å in this narrow cell, so its energy may depend on the coverage. So its faces are metastable, and the value of a guest that disturbs them is unsure by up to about 3.6 eV. The bare oxygen-rich face is far more reactive than a real one, and the lowest way of pairing its oxygens wasn't searched for.", "r²SCAN": 2.64, "PBEsol": 2.45, "RPBE": 2.47}, {"member": "C", "note": "A form that counts at the interface moves three or more of the host's atoms by over 0.6 Å in this narrow cell, so its energy may depend on the coverage. So its faces are metastable, and the value of a guest that disturbs them is unsure by up to about 3.6 eV. The bare oxygen-rich face is far more reactive than a real one, and the lowest way of pairing its oxygens wasn't searched for.", "r²SCAN": 0.45, "PBEsol": 0.22, "RPBE": 0.53}, {"member": "N", "note": "So its faces are metastable, and the value of a guest that disturbs them is unsure by up to about 3.6 eV. The bare oxygen-rich face is far more reactive than a real one, and the lowest way of pairing its oxygens wasn't searched for.", "r²SCAN": -1.02, "PBEsol": -1.18, "RPBE": -1.24}, {"member": "O", "note": "In RPBE, at the interface, there's no value. Another form or spin state lies over 0.05 eV below r²SCAN's lowest there, in that method. So its faces are metastable, and the value of a guest that disturbs them is unsure by up to about 3.6 eV. The bare oxygen-rich face is far more reactive than a real one, and the lowest way of pairing its oxygens wasn't searched for.", "r²SCAN": -0.8, "PBEsol": -1.01}, {"member": "F", "note": "A form at the interface that relaxed about 0.1 eV lower isn't counted, since in it the host slid or rebuilt. So its faces are metastable, and the value of a guest that disturbs them is unsure by up to about 3.6 eV. The bare oxygen-rich face is far more reactive than a real one, and the lowest way of pairing its oxygens wasn't searched for.", "r²SCAN": -0.4, "PBEsol": -0.39, "RPBE": -0.64}, {"member": "Mg", "note": "A form at the interface that relaxed about 0.3 eV lower isn't counted, since in it the host slid or rebuilt. So its faces are metastable, and the value of a guest that disturbs them is unsure by up to about 3.6 eV. The bare oxygen-rich face is far more reactive than a real one, and the lowest way of pairing its oxygens wasn't searched for.", "r²SCAN": 2.18, "PBEsol": 1.7, "RPBE": 1.79}, {"member": "Si", "note": "A form that counts at the interface moves three or more of the host's atoms by over 0.6 Å in this narrow cell, so its energy may depend on the coverage. So its faces are metastable, and the value of a guest that disturbs them is unsure by up to about 3.6 eV. The bare oxygen-rich face is far more reactive than a real one, and the lowest way of pairing its oxygens wasn't searched for.", "r²SCAN": 3.12, "PBEsol": 2.66, "RPBE": 2.5}, {"member": "P", "note": "A form that counts at the interface moves three or more of the host's atoms by over 0.6 Å in this narrow cell, so its energy may depend on the coverage. So its faces are metastable, and the value of a guest that disturbs them is unsure by up to about 3.6 eV. The bare oxygen-rich face is far more reactive than a real one, and the lowest way of pairing its oxygens wasn't searched for.", "r²SCAN": 0.61, "PBEsol": 0.36, "RPBE": 0.37}, {"member": "S", "note": "A form that counts at the interface moves three or more of the host's atoms by over 0.6 Å in this narrow cell, so its energy may depend on the coverage. So its faces are metastable, and the value of a guest that disturbs them is unsure by up to about 3.6 eV. The bare oxygen-rich face is far more reactive than a real one, and the lowest way of pairing its oxygens wasn't searched for.", "r²SCAN": -2.01, "PBEsol": -1.96, "RPBE": -2.02}, {"member": "Cl", "note": "So its faces are metastable, and the value of a guest that disturbs them is unsure by up to about 3.6 eV. The bare oxygen-rich face is far more reactive than a real one, and the lowest way of pairing its oxygens wasn't searched for.", "r²SCAN": -1.96, "PBEsol": -2.06, "RPBE": -1.97}, {"member": "Ti", "note": "A form that counts at the interface moves three or more of the host's atoms by over 0.6 Å in this narrow cell, so its energy may depend on the coverage. So its faces are metastable, and the value of a guest that disturbs them is unsure by up to about 3.6 eV. The bare oxygen-rich face is far more reactive than a real one, and the lowest way of pairing its oxygens wasn't searched for.", "r²SCAN": 2.32, "PBEsol": 1.99, "RPBE": 1.83}, {"member": "Cr", "r²SCAN": 1.52}, {"member": "Mn", "note": "So its faces are metastable, and the value of a guest that disturbs them is unsure by up to about 3.6 eV. The bare oxygen-rich face is far more reactive than a real one, and the lowest way of pairing its oxygens wasn't searched for.", "r²SCAN": 1.4, "PBEsol": 0.89, "RPBE": 0.88}, {"member": "Co", "r²SCAN": 0.96}, {"member": "Ni", "note": "A form that counts at the interface moves three or more of the host's atoms by over 0.6 Å in this narrow cell, so its energy may depend on the coverage. So its faces are metastable, and the value of a guest that disturbs them is unsure by up to about 3.6 eV. The bare oxygen-rich face is far more reactive than a real one, and the lowest way of pairing its oxygens wasn't searched for.", "r²SCAN": 0.99, "PBEsol": 0.66, "RPBE": 0.55}, {"member": "Cu", "note": "A form that counts at the interface moves three or more of the host's atoms by over 0.6 Å in this narrow cell, so its energy may depend on the coverage. In PBEsol and RPBE, at the interface, there's no value. Another form or spin state lies over 0.05 eV below r²SCAN's lowest there, in those methods. So its faces are metastable, and the value of a guest that disturbs them is unsure by up to about 3.6 eV. The bare oxygen-rich face is far more reactive than a real one, and the lowest way of pairing its oxygens wasn't searched for.", "r²SCAN": 0.6}, {"member": "Ge", "note": "A form at the interface that relaxed about 0.4 eV lower isn't counted, since in it the host slid or rebuilt. A form that counts at the interface moves three or more of the host's atoms by over 0.6 Å in this narrow cell, so its energy may depend on the coverage. So its faces are metastable, and the value of a guest that disturbs them is unsure by up to about 3.6 eV. The bare oxygen-rich face is far more reactive than a real one, and the lowest way of pairing its oxygens wasn't searched for.", "r²SCAN": 0.22, "PBEsol": 0.01, "RPBE": -0.11}, {"member": "Zr", "note": "A form that counts at the interface moves three or more of the host's atoms by over 0.6 Å in this narrow cell, so its energy may depend on the coverage. So its faces are metastable, and the value of a guest that disturbs them is unsure by up to about 3.6 eV. The bare oxygen-rich face is far more reactive than a real one, and the lowest way of pairing its oxygens wasn't searched for.", "r²SCAN": 3.42, "PBEsol": 2.94, "RPBE": 2.75}, {"member": "Mo", "note": "So its faces are metastable, and the value of a guest that disturbs them is unsure by up to about 3.6 eV. The bare oxygen-rich face is far more reactive than a real one, and the lowest way of pairing its oxygens wasn't searched for.", "r²SCAN": 0.81, "PBEsol": 0.83, "RPBE": 0.76}, {"member": "Ru", "note": "So its faces are metastable, and the value of a guest that disturbs them is unsure by up to about 3.6 eV. The bare oxygen-rich face is far more reactive than a real one, and the lowest way of pairing its oxygens wasn't searched for.", "r²SCAN": 0.28, "PBEsol": 0.26, "RPBE": 0.25}, {"member": "Pd", "note": "So its faces are metastable, and the value of a guest that disturbs them is unsure by up to about 3.6 eV. The bare oxygen-rich face is far more reactive than a real one, and the lowest way of pairing its oxygens wasn't searched for.", "r²SCAN": 0.38, "PBEsol": 0.36, "RPBE": 0.33}, {"member": "Ag", "note": "So its faces are metastable, and the value of a guest that disturbs them is unsure by up to about 3.6 eV. The bare oxygen-rich face is far more reactive than a real one, and the lowest way of pairing its oxygens wasn't searched for.", "r²SCAN": 0.29, "PBEsol": 0.3, "RPBE": -0.03}, {"member": "Sn", "note": "So its faces are metastable, and the value of a guest that disturbs them is unsure by up to about 3.6 eV. The bare oxygen-rich face is far more reactive than a real one, and the lowest way of pairing its oxygens wasn't searched for.", "r²SCAN": -0.04, "PBEsol": -0.3, "RPBE": -0.06}, {"member": "Ta", "note": "A form that counts at the interface moves three or more of the host's atoms by over 0.6 Å in this narrow cell, so its energy may depend on the coverage. In PBEsol and RPBE, at the interface, there's no value. Another form or spin state lies over 0.05 eV below r²SCAN's lowest there, in those methods. So its faces are metastable, and the value of a guest that disturbs them is unsure by up to about 3.6 eV. The bare oxygen-rich face is far more reactive than a real one, and the lowest way of pairing its oxygens wasn't searched for.", "r²SCAN": 1.9}, {"member": "W", "note": "So its faces are metastable, and the value of a guest that disturbs them is unsure by up to about 3.6 eV. The bare oxygen-rich face is far more reactive than a real one, and the lowest way of pairing its oxygens wasn't searched for.", "r²SCAN": 0.92, "PBEsol": 0.86, "RPBE": 0.9}, {"member": "Th", "note": "A form that counts at the interface moves three or more of the host's atoms by over 0.6 Å in this narrow cell, so its energy may depend on the coverage. So its faces are metastable, and the value of a guest that disturbs them is unsure by up to about 3.6 eV. The bare oxygen-rich face is far more reactive than a real one, and the lowest way of pairing its oxygens wasn't searched for.", "r²SCAN": 3.43, "PBEsol": 3.08, "RPBE": 2.97}], "agreement": {"margin": 0.05, "PBEsol against r²SCAN": {"on_each_member's_sign": {"agree": 21, "disagree": 0, "too_close_to_tell": 2}, "on_each_pair's_order": {"agree": 241, "disagree": 4, "too_close_to_tell": 8}, "mean_difference": -0.2, "mean_absolute_difference_as_percent_of_the_mean_size": 15.7, "mean_absolute_difference_in_changes_between_members_as_percent_of_their_mean_size": 11.9}, "RPBE against r²SCAN": {"on_each_member's_sign": {"agree": 19, "disagree": 1, "too_close_to_tell": 2}, "on_each_pair's_order": {"agree": 216, "disagree": 3, "too_close_to_tell": 12}, "mean_difference": -0.244, "mean_absolute_difference_as_percent_of_the_mean_size": 18.6, "mean_absolute_difference_in_changes_between_members_as_percent_of_their_mean_size": 14.7}}}]}